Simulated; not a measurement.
{"formula": "Ru", "space_group": "P6_3/mmc", "property": "sound speeds, the Debye temperature, and rough estimates of the thermal conductivity", "method": {"name": "Christoffel's equation for sound, starting from the crystal as relaxed in PBE", "program": "dft", "run_in": "PBE", "by_quantity": ["Debye temperature, longitudinal speed of sound, transverse speed of sound: PBE, from the elastic constants"], "in_general": "The elastic constants, from strained cells in the ground state's own method, give the speeds and the Debye temperature. Cahill's model gives the conductivity of a glass, and Slack's formula a rough one for the crystal, with no scattering calculated and the anharmonicity guessed from Poisson's ratio. In our test on 51 measured crystals, with r²SCAN's elastic constants, Slack's was typically off by a factor of 2.6, either way. The ground state's own program gives the stresses. Our own scripts fit the elastic constants to them, and apply the published formulas."}, "values": {"longitudinal_sound_speed_of_a_polycrystal_in_km/s": 6.87, "shear_sound_speed_of_a_polycrystal_in_km/s": 4.01, "Debye_mean_of_the_sound_speeds_in_km/s": 4.44, "highest_sound_speed_in_any_direction_in_km/s": 7.25, "lowest_sound_speed_in_any_direction_in_km/s": 3.91, "acoustic_impedance_of_a_polycrystal_in_MRayl": 83.7, "Debye_temperature_from_the_elastic_constants_in_K": 552, "least_lattice_thermal_conductivity_at_300_K_by_Cahill's_model_in_W/(m_K)": 1.18, "lattice_thermal_conductivity_at_300_K_by_Slack's_formula_in_W/(m_K)": null}, "structure": {"cell": {"a": 2.722, "c": 4.291}, "sites": [["Ru", "2c", "1/3", "2/3", 0.25]], "relaxed_in": "PBE", "starting_structure": "a measured one from the Crystallography Open Database"}, "notes_on_the_results": {"notes": ["Sound, from the elastic constants by the DFT code's PBE: in a polycrystal 6.87 km/s lengthwise and 4.01 in shear, from a bulk modulus of 314 GPa, a shear modulus of 196 GPa and a density of 12.19 g/cm³. Its acoustic impedance is 83.7 MRayl.", "The three waves' speeds in km/s are 6.83, 3.97 and 3.91 along a; 7.25, 3.91 and 3.91 along c. Over all directions they range from 3.91 to 7.25.", "Debye temperature: 552 K, from a mean speed of 4.44 km/s, which is over the single crystal's directions and weights the slowest waves most.", "Cahill's model gives 1.18 W/(m K) at 300 K for the conductivity that its lattice would have as a glass, which is roughly the least that it could have.", "In PBE it is a metal, whose electrons carry and scatter heat, so Slack's estimate is left out."]}, "run_times": {"this_calculation": ["PBE relaxation in a fixed cell for the elastic constants, 2 runs (2 atoms, 17,100 k-points, 1 step): 5 to 6 s each on 4 vCPUs (AMD EPYC).", "PBE relaxation in a fixed cell for the elastic constants, 2 runs (2 atoms, 17,100 k-points, 3 steps): 27 to 28 s each on 16 vCPUs (Intel Xeon).", "Together these used 15 vCPU-minutes."]}}